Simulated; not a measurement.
{"formula": "MgIn3Bi", "space_group": "P-1", "property": "orbital make-up of the electronic states", "method": {"name": "r²SCAN+rVV10, with Löwdin's projections of the states", "program": "our DFT code", "known_error": "In our tests on 61 crystals, our DFT code and VASP agreed within 0.05 eV on a centre and 1 point on a share nine times in ten, but another choice of orbitals often changes a share by 10 to 60% of itself, and typically moves a centre by 0.1 eV, or by 0.3 for an early metal's d and 0.7 for a metal's p."}, "notes": ["Our DFT code projects the states on free atoms' orbitals, made orthogonal by Löwdin's method, and our own script averages over energy, so counts and shares are approximate.", "A shell's centre is the mean energy of the middle 80% of its filled states, over all its element's atoms, and its marks are the means around their 10% and 90% points. Its count includes its share of the bonds, so a formally empty shell has one too.", "Energies are from the Fermi level, and states are counted down to −17 eV. A shell may have gaps between its marks, so its centre is a mean and needn't be a level. Weight in a distant band can pull a mark far out, and the centre too.", "Densities of states are of both spins, and are converged to about 5%, except beside narrow peaks and in dips. Those at the Fermi level are averaged over about 0.1 eV, so beside a steep edge they take in its tail.", "The rest of the states lies in shells that aren't named, such as most elements' outer s, or in no orbital, as between the atoms. Most metals' empty p shells aren't projected on, so their neighbours' counts and shares take in part of that weight.", "These states are calculated without spin–orbit coupling, which would split Bi 6p and In 5p."], "values": {"filled_shells": {"In 5s": {"electrons_per_atom": 1.4, "centre_eV": -4.74, "lower_mark_eV": -8.0, "upper_mark_eV": -1.0}, "In 5p": {"electrons_per_atom": 1.9, "centre_eV": -3.44, "lower_mark_eV": null, "upper_mark_eV": -0.6}, "Bi 6s": {"electrons_per_atom": 1.8, "centre_eV": -10.73, "lower_mark_eV": -11.9, "upper_mark_eV": -4.4}, "Bi 6p": {"electrons_per_atom": 3.3, "centre_eV": -2.83, "lower_mark_eV": -6.4, "upper_mark_eV": -0.6}}, "states_at_the_fermi_level_per_eV_per_atom": 0.39, "mean_states_per_eV_per_atom_in_ranges_from_the_fermi_level": {"−1.5 to 0 eV": 0.45, "−0.3 to 0 eV": 0.44, "0 to 0.3 eV": 0.41, "0 to 1.5 eV": 0.44}, "shares_at_the_fermi_level_percent": {"In 5p": 48, "Bi 6p": 22, "In 5s": 18, "Bi 6s": 2, "the rest": 10}, "states_at_the_fermi_level_per_eV_per_atom_of_its_element": {"In 5s": 0.12, "In 5p": 0.31, "Bi 6s": 0.041, "Bi 6p": 0.44}}, "structure": {"cell": {"a": 4.338, "b": 5.665, "c": 11.491, "alpha": 88.22, "beta": 89.49, "gamma": 68.37}, "sites": [["Mg", "2i", 0.0569, 0.3856, 0.3666], ["In", "2i", 0.1551, 0.1909, 0.0444], ["In", "2i", 0.232, 0.0267, 0.7326], ["In", "2i", 0.3501, 0.7999, 0.4526], ["Bi", "2i", 0.477, 0.5464, 0.1803]], "relaxed_in": "r²SCAN+rVV10", "starting_structure": "a calculated one from the Alexandria database"}, "ground_state": {"method": "r²SCAN+rVV10", "program": "our DFT code", "energy_above_hull_meV_per_atom": 90, "magnetic_order": "none"}, "notes_on_the_results": {"notes": ["Part of In 5p lies far down, among the s bands, which pull its lower mark down to −8.8 eV, so that isn't given as a value.", "Within 1.5 eV of the Fermi level the density of states, per eV and atom and averaged over about 0.1 eV, is highest (0.52) at the upper end of that range. Within 1.5 eV of the Fermi level it is lowest (0.39) at −0.50 eV."]}, "run_times": {"this_property": ["Our DFT code, r²SCAN+rVV10 single point with density of states (10 atoms, 189 k-points, 1,248-point k-mesh for the density of states): 77 s on 16 vCPUs (Intel Xeon)."]}}